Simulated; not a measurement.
{"formula": "Co6NiRh", "space_group": "Amm2", "property": "magnetic ground state among collinear orders", "method": {"name": "r²SCAN", "program": "dft", "known_error": "On metals of V to Ni other than oxides and halides in our tests, it told rightly whether a magnet has a net moment or is an antiferromagnet in 82 of 96, made strong magnets' net moments 14% too large on average, and gave moments to 13 of 22 that have no magnetic order. Its competing phases and elements may have used any of our builds. Put on one zero, their energies agreed within 0.13 meV per atom in nine of ten, but about one magnetic run in fifty ended in another state."}, "notes": ["The moments are spins alone, and a site's is that within a sphere whose radius is about 0.4 of its atom's shortest bond.", "A label such as Co1 counts that element's sites, in the structure's order.", "Moments that are too large can reverse the polarisation's sign, as they do in iron.", "r²SCAN puts the magnetic metals Cr, Fe and Co too low in energy beside many of their compounds, so one that has been made can seem unstable, most of all where that element is among its competing phases.", "In our tests r²SCAN made most magnetic metals' net moments too large, a few by over half. A weak moment can be several times too large, and even a large one may not be real."], "caution": "Some of these results are doubtful; see the notes after them.", "values": {"magnetic_order": "ferromagnetic", "kind_of_order_is_decided_in_this_method": true, "net_moment_μB_per_formula_unit": 13.22, "magnetisation_T": 1.71, "site_moments_μB": {"Co1": 2.0, "Co2": 1.99, "Co3": 2.07, "Co4": 2.07, "Ni": 0.83, "Rh": 0.88}, "spin_polarisation_at_fermi_level_percent": -65, "list_of_orders": [{"order": "parallel spins", "energy_meV_per_magnetic_atom": 0}, {"order": "spins opposed in all of the Co1–Co3 pairs at 2.45 Å, none of the Co2–Co3 pairs at 2.47 Å, none of the Co3–Co4 pairs at 2.51 Å and none at 2.52 Å", "energy_meV_per_magnetic_atom": 111}, {"order": "spins opposed in none of the Co1–Co3 pairs at 2.45 Å, none of the Co2–Co3 pairs at 2.47 Å, none of the Co3–Co4 pairs at 2.51 Å and all at 2.52 Å (0.1 μB on Ni and 0.1 μB on Rh)", "energy_meV_per_magnetic_atom": 176}]}, "structure": {"cell": {"a": 3.524, "b": 7.153, "c": 7.168}, "sites": [["Co", "2a", 0, 0, 0], ["Co", "2b", 0.5, 0, 0.2441], ["Co", "4d", 0, 0.2426, 0.2426], ["Co", "4e", 0.5, 0.2497, 0.994], ["Ni", "2a", 0, 0, 0.4859], ["Rh", "2b", 0.5, 0, 0.7428]], "relaxed_in": "r²SCAN", "starting_structure": "a calculated one from the Alexandria database"}, "ground_state": {"method": "r²SCAN", "program": "dft", "energy_above_hull_meV_per_atom": 32}, "notes_on_the_results": {"notes": ["By their coarse meshes of k-points, the list's energies can be several meV off.", "The polarisation is averaged over about 0.1 eV, and is negative since it favours the minority spin.", "This is the lowest state found from 49 collinear starts. The list's distances and energies, per Co or Ni atom, are from rougher runs with fewer k-points, on the structure relaxed from parallel spins. The list leaves out further states, from +120 up.", "The ground state leaves out spin–orbit coupling, which is strong on Rh, and can change or remove the moments, and with them the order and any gap."]}}